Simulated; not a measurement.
{"material": "amorphous SiO₂/largely crystalline HfO₂ with an oxide layer of 50% Po and 50% Ti", "family": "dipole layers between amorphous silica and largely crystalline hafnia", "design": {"dopant": "Po", "codopant": "Ti", "share": 50}, "added_cations_1e14_per_cm2": {"Po": 3.63, "Ti": 3.63}, "method": "Learned potentials made this structure. NEP89 quenched the two films, and PET-MAD relaxed them, and then, with every mass set to 25 u, melted the middle of the stack at 5000 K, held it at 3200 K for 4.5 ps, cooled it to 1400 K in 9 ps and then to 100 K, and relaxed it. r²SCAN at 500 eV (PAW, Γ point, dipole correction) then relaxed it for up to 12 steps, towards 0.12 eV/Å. Atoms tagged 0 stayed where the potentials put them, and those tagged 2 moved as one body. The undoped stacks' and crystalline oxides' values were calculated beforehand in the DFT code, with the same PAW files. A threshold shift is the vacuum step of a blank, which is the same stack with a layer of HfO₂, less this stack's.", "check_against_measurements": "This method missed its check: for six elements, differences between mean shifts were 0.32 V off, where 0.25 was allowed and predicting no change gives 0.44. That supports a large change's direction, and not its size. The other quantities are unchecked. No measured shift was compared for Po. Measured with Ti alone, in other stacks: about +0.25 V for 1 nm of its oxide (Maeng et al., Applied Physics Letters 96, 082905, 2010).", "limits": "There is no silicon channel, gate metal or fixed charge, and the layer was put at the interface by hand. The potentials have no explicit long-range electrostatics. PET-MAD's energies favour large dipoles more than r²SCAN's do, so it probably exaggerates differences between layers. The slab's free faces can set its gap. The melt's height is fixed by an assumed volume for each oxide, which the added thickness mostly repeats.", "note": "This is one small glass. Its step scatters from glass to glass by 0.6 to 1.2 V, depending on the layer, so only the mean of many is a prediction. A state's shares are as the DFT code divides it among the atoms, and another division would give other shares.", "zero_of_the_shifts": "The blank only adds HfO₂ to HfO₂, which should shift nothing, yet its vacuum step lies 0.26 ± 0.05 V from that of the stack with no layer, for an unknown cause. So the zero of these shifts is unsure by about that much, and those from the blank were mostly more negative than the measured ones.", "threshold_shift_of_all_cells_V": {"mean": -0.823, "standard_error": 0.069, "cells": 125, "mean_from_the_stack_with_no_layer": -0.55}, "r2SCAN": {"vacuum_step_hafnia_less_silica_eV": -0.724, "slab_gap_eV": 2.466, "highest_filled_state_shares": {"O": 0.95, "Si": 0.0, "Hf": 0.05, "Po": 0.0, "Ti": 0.0}, "lowest_empty_state_shares": {"O": 0.22, "Si": 0.0, "Hf": 0.02, "Po": 0.12, "Ti": 0.64}, "threshold_shift_V": -0.921, "largest_force_left_eV_per_angstrom": 0.388, "dopants": {"Po": {"effective_coordination_number": 3.6, "oxygen_bond_angstrom": 2.084, "share_of_its_oxygens_on_Si": 0.53, "share_of_its_oxygens_on_Hf": 0.33}, "Ti": {"effective_coordination_number": 4.22, "oxygen_bond_angstrom": 1.875, "share_of_its_oxygens_on_Si": 0.27, "share_of_its_oxygens_on_Hf": 0.67}}, "Si_O_Si_bridges": 41, "oxygens_on_one_Si": 14, "O_O_bonds": 0}, "structure_from_the_learned_potentials": {"cell_angstrom": [10.5, 10.5, 29.0], "elements": "O Si Si O O Si Si O O Si O O Si O O O O O Si O O O O O O O O O Si O O Si O O O Si Si O O O Si O O O Si O O Si O O Si Si Si O Si O O O O Si O O Si Si Si O Si Si O O O O O O Hf O Hf Hf O O O O Hf Hf O Hf O O O O O O Hf Hf O O Hf Hf O O Hf O O Hf Hf O O O O Hf Hf O O Hf O O Hf O O O O O Hf O O Hf O Hf O Hf O O O O Hf O O O Hf O O O O Hf O Po O O O O O Po O Ti O O O Ti O O O Ti O O Ti Po O Po", "tags": "011101000001011010001111010101010000000011110111101000111001010111011001112211222121221112221211221122122221111211211122121212111222221211221121111111111111111111111111", "positions_angstrom": [[0.079, 10.281, 7.627], [7.84, 3.146, 12.641], [7.665, 4.94, 10.31], [1.438, 3.495, 9.746], [1.404, 2.57, 7.423], [6.769, 3.176, 9.044], [5.028, 10.358, 6.991], [2.867, 2.865, 5.313], [10.083, 4.404, 7.646], [9.795, 4.608, 6.035], [2.537, 8.238, 8.395], [8.117, 6.425, 9.843], [1.362, 2.436, 5.801], [10.133, 4.635, 14.509], [3.309, 1.44, 9.612], [9.0, 10.304, 5.467], [6.81, 8.358, 11.066], [5.268, 10.115, 8.57], [1.043, 3.939, 8.223], [8.203, 4.44, 5.684], [8.63, 9.146, 9.248], [7.725, 4.607, 11.903], [2.438, 1.729, 15.759], [0.738, 9.089, 10.061], [4.459, 1.349, 6.687], [1.203, 1.614, 11.435], [0.972, 0.906, 5.411], [6.201, 4.606, 9.633], [0.024, 10.211, 5.989], [1.613, 9.964, 14.733], [4.045, 9.175, 6.458], [2.346, 2.384, 10.559], [6.815, 3.069, 7.467], [0.403, 8.743, 5.468], [2.076, 5.134, 7.828], [9.358, 0.05, 8.679], [3.682, 5.298, 8.05], [0.218, 3.483, 5.274], [10.279, 6.094, 5.585], [7.656, 1.917, 5.348], [6.287, 8.288, 12.616], [9.887, 8.5, 14.544], [7.624, 3.419, 14.227], [1.631, 7.274, 15.01], [0.621, 7.326, 6.208], [3.847, 5.452, 9.678], [2.009, 7.731, 19.376], [4.823, 0.759, 9.72], [9.391, 7.901, 11.458], [2.228, 7.192, 5.997], [0.11, 8.936, 11.577], [4.264, 2.882, 6.159], [7.805, 0.562, 6.213], [8.265, 0.832, 7.758], [10.11, 1.3, 11.411], [5.927, 1.927, 9.577], [8.279, 3.536, 9.638], [6.435, 10.212, 6.208], [4.238, 3.925, 7.416], [0.982, 8.551, 14.278], [4.31, 6.599, 7.296], [1.337, 6.623, 10.17], [3.308, 7.849, 7.006], [2.725, 0.112, 15.732], [1.13, 7.822, 9.081], [9.685, 1.082, 9.862], [7.058, 3.302, 5.896], [8.215, 7.988, 10.346], [4.853, 7.569, 12.755], [5.545, 3.432, 5.279], [0.199, 7.421, 7.792], [9.998, 10.34, 12.105], [5.483, 5.499, 18.428], [4.587, 7.75, 19.842], [4.282, 3.77, 22.2], [0.4, 3.773, 23.674], [6.146, 9.005, 19.621], [0.486, 5.835, 15.923], [5.698, 5.525, 21.717], [3.168, 5.52, 21.912], [2.842, 0.269, 23.722], [6.339, 9.793, 13.354], [6.946, 2.019, 23.3], [10.492, 5.516, 19.232], [8.419, 5.52, 21.912], [6.947, 9.018, 23.3], [6.651, 2.778, 19.355], [7.253, 7.765, 18.703], [5.474, 9.849, 17.871], [8.091, 7.268, 23.724], [5.651, 3.773, 23.672], [5.695, 2.023, 21.715], [3.695, 5.869, 19.047], [1.697, 9.018, 23.302], [2.189, 4.593, 15.742], [8.494, 5.159, 18.747], [1.697, 5.519, 23.303], [4.283, 7.27, 22.201], [9.769, 7.224, 20.123], [10.36, 4.071, 17.019], [1.696, 2.019, 23.3], [0.401, 0.273, 23.674], [5.73, 5.429, 15.837], [9.534, 3.77, 22.2], [9.533, 7.272, 22.2], [0.4, 7.274, 23.676], [0.446, 2.024, 21.717], [1.762, 10.268, 19.741], [0.174, 6.692, 17.672], [7.17, 6.081, 17.6], [5.778, 3.299, 15.792], [3.169, 9.019, 21.912], [9.773, 0.184, 20.108], [1.78, 3.074, 17.225], [8.092, 0.269, 23.723], [9.959, 3.466, 19.919], [8.363, 3.032, 18.594], [4.126, 3.982, 20.1], [2.841, 7.267, 23.725], [3.168, 2.022, 21.911], [8.121, 1.123, 17.876], [8.418, 9.02, 21.912], [3.232, 9.248, 18.88], [2.843, 3.769, 23.726], [1.957, 4.826, 18.592], [9.532, 0.271, 22.199], [3.648, 7.109, 17.334], [4.72, 2.312, 19.275], [7.614, 3.749, 16.758], [4.282, 0.271, 22.199], [5.65, 0.274, 23.673], [0.448, 5.524, 21.718], [8.419, 2.021, 21.91], [5.65, 7.273, 23.676], [0.215, 8.856, 19.423], [0.447, 9.023, 21.716], [4.505, 0.189, 19.999], [2.547, 2.193, 18.886], [6.947, 5.519, 23.302], [5.697, 9.023, 21.717], [6.047, 8.094, 15.833], [10.162, 9.526, 17.627], [8.093, 3.769, 23.725], [0.799, 1.539, 19.726], [2.617, 9.98, 17.198], [4.379, 6.918, 15.432], [2.69, 5.509, 12.819], [9.626, 1.758, 15.447], [4.198, 10.094, 15.193], [9.256, 2.414, 12.222], [6.08, 1.311, 15.345], [5.206, 0.958, 13.062], [7.416, 7.534, 13.509], [8.184, 8.062, 15.064], [4.626, 2.87, 17.331], [4.895, 0.066, 11.179], [4.442, 3.427, 14.221], [9.334, 0.424, 16.827], [6.675, 2.082, 12.209], [7.877, 9.772, 15.944], [3.317, 2.983, 11.724], [9.133, 3.462, 15.456], [8.52, 6.587, 16.036], [0.227, 1.734, 17.828], [5.977, 10.059, 16.107], [2.519, 3.612, 13.669], [1.23, 8.418, 12.638], [3.2, 6.651, 11.206]]}, "structure_after_r2SCAN": {"cell_angstrom": [10.5, 10.5, 29.0], "elements": "O Si Si O O Si Si O O Si O O Si O O O O O Si O O O O O O O O O Si O O Si O O O Si Si O O O Si O O O Si O O Si O O Si Si Si O Si O O O O Si O O Si Si Si O Si Si O O O O O O Hf O Hf Hf O O O O Hf Hf O Hf O O O O O O Hf Hf O O Hf Hf O O Hf O O Hf Hf O O O O Hf Hf O O Hf O O Hf O O O O O Hf O O Hf O Hf O Hf O O O O Hf O O O Hf O O O O Hf O Po O O O O O Po O Ti O O O Ti O O O Ti O O Ti Po O Po", "tags": "011101000001011010001111010101010000000011110111101000111001010111011001112211222121221112221211221122122221111211211122121212111222221211221121111111111111111111111111", "positions_angstrom": [[0.079, 10.281, 7.627], [8.025, 3.202, 12.514], [7.761, 4.955, 10.227], [1.447, 3.486, 9.742], [1.404, 2.57, 7.423], [6.791, 3.176, 9.042], [5.028, 10.358, 6.991], [2.867, 2.865, 5.313], [10.083, 4.404, 7.646], [9.795, 4.608, 6.035], [2.537, 8.238, 8.395], [8.223, 6.425, 9.728], [1.362, 2.436, 5.801], [10.417, 4.774, 14.234], [3.333, 1.444, 9.517], [9.0, 10.304, 5.467], [6.869, 8.339, 10.957], [5.268, 10.115, 8.57], [1.043, 3.939, 8.223], [8.203, 4.44, 5.684], [8.662, 9.134, 9.19], [7.918, 4.68, 11.813], [2.608, 1.896, 15.543], [0.752, 9.136, 9.999], [4.459, 1.349, 6.687], [1.306, 1.522, 11.363], [0.972, 0.906, 5.411], [6.26, 4.624, 9.635], [0.024, 10.211, 5.989], [1.728, 10.11, 14.557], [4.045, 9.175, 6.458], [2.404, 2.37, 10.505], [6.815, 3.069, 7.467], [0.403, 8.743, 5.468], [2.076, 5.134, 7.828], [9.358, 0.05, 8.679], [3.682, 5.298, 8.05], [0.218, 3.483, 5.274], [10.279, 6.094, 5.585], [7.656, 1.917, 5.348], [6.392, 8.33, 12.521], [10.259, 8.148, 14.562], [7.861, 3.517, 14.094], [2.123, 7.432, 14.848], [0.621, 7.326, 6.208], [3.878, 5.468, 9.667], [2.315, 7.87, 19.148], [4.833, 0.766, 9.695], [9.466, 7.908, 11.389], [2.228, 7.192, 5.997], [0.171, 8.958, 11.519], [4.264, 2.882, 6.159], [7.805, 0.562, 6.213], [8.265, 0.832, 7.758], [10.21, 1.282, 11.384], [5.943, 1.936, 9.568], [8.326, 3.527, 9.575], [6.435, 10.212, 6.208], [4.238, 3.925, 7.416], [1.279, 8.614, 14.153], [4.31, 6.599, 7.296], [1.386, 6.675, 10.185], [3.308, 7.849, 7.006], [2.895, 0.275, 15.517], [1.131, 7.83, 9.069], [9.692, 1.064, 9.869], [7.058, 3.302, 5.896], [8.283, 7.97, 10.275], [4.972, 7.592, 12.682], [5.545, 3.432, 5.279], [0.199, 7.421, 7.792], [10.049, 10.335, 12.112], [5.726, 5.575, 18.243], [4.914, 7.874, 19.637], [4.663, 3.937, 21.944], [0.782, 3.94, 23.418], [6.457, 9.114, 19.373], [0.633, 6.144, 15.621], [6.079, 5.692, 21.461], [3.549, 5.687, 21.656], [3.223, 0.436, 23.467], [6.464, 9.839, 13.217], [7.327, 2.186, 23.044], [10.808, 5.709, 19.02], [8.8, 5.687, 21.656], [7.328, 9.185, 23.045], [7.095, 2.888, 19.145], [7.516, 7.848, 18.422], [5.718, 9.862, 17.558], [8.472, 7.435, 23.468], [6.032, 3.94, 23.416], [6.076, 2.19, 21.459], [3.985, 5.966, 18.947], [2.078, 9.184, 23.046], [2.442, 4.806, 15.519], [8.831, 5.241, 18.587], [2.078, 5.686, 23.047], [4.665, 7.437, 21.946], [10.09, 7.426, 19.863], [10.618, 4.317, 16.736], [2.078, 2.186, 23.044], [0.782, 0.44, 23.418], [6.004, 5.468, 15.69], [9.915, 3.937, 21.944], [9.914, 7.438, 21.945], [0.781, 7.441, 23.42], [0.827, 2.191, 21.461], [2.147, 10.428, 19.465], [0.458, 6.864, 17.415], [7.441, 6.077, 17.479], [6.156, 3.368, 15.561], [3.55, 9.186, 21.656], [10.15, 0.373, 19.854], [1.975, 3.307, 17.016], [8.473, 0.436, 23.467], [10.369, 3.662, 19.72], [8.824, 3.104, 18.372], [4.455, 4.075, 19.856], [3.223, 7.434, 23.469], [3.549, 2.188, 21.655], [8.365, 1.19, 17.608], [8.8, 9.187, 21.656], [3.567, 9.335, 18.594], [3.224, 3.936, 23.47], [2.249, 4.986, 18.376], [9.914, 0.438, 21.943], [3.977, 7.258, 17.189], [5.172, 2.417, 19.073], [7.954, 3.842, 16.588], [4.663, 0.438, 21.944], [6.031, 0.441, 23.417], [0.829, 5.691, 21.462], [8.8, 2.188, 21.654], [6.031, 7.44, 23.42], [0.561, 9.056, 19.202], [0.828, 9.19, 21.46], [4.916, 0.312, 19.71], [2.878, 2.365, 18.553], [7.328, 5.686, 23.046], [6.078, 9.19, 21.462], [6.219, 8.184, 15.507], [10.454, 9.716, 17.392], [8.474, 3.936, 23.469], [1.208, 1.712, 19.506], [2.848, 10.083, 16.949], [4.605, 6.884, 15.304], [2.875, 5.56, 12.646], [9.931, 1.91, 15.246], [4.36, 10.317, 14.918], [9.448, 2.474, 12.159], [6.393, 1.356, 15.013], [5.374, 1.049, 12.971], [7.6, 7.573, 13.334], [8.356, 8.047, 14.894], [5.162, 2.806, 17.124], [4.895, 0.088, 11.149], [4.668, 3.499, 14.084], [9.54, 0.504, 16.543], [6.862, 2.154, 12.096], [8.144, 9.795, 15.662], [3.397, 2.951, 11.65], [9.45, 3.624, 15.242], [8.683, 6.574, 15.85], [0.393, 2.029, 17.703], [6.201, 10.105, 15.803], [2.729, 3.712, 13.594], [1.377, 8.482, 12.507], [3.29, 6.754, 11.115]]}, "run_times": ["melt and quench of 2 cells with the learned potential PET-MAD, 64 runs (168 atoms): 2,137 to 4,847 s each on 4 vCPUs (AMD EPYC, Intel Xeon).", "r²SCAN relaxation, 127 runs (168 atoms): 443 to 2,405 s each on 16 vCPUs (AMD EPYC, Intel Xeon).", "HSE06 single point, 4 runs (168 atoms): 873 to 1,854 s each on 16 vCPUs (AMD EPYC, Intel Xeon)."]}